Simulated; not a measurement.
{"formula": "Li6CuCl8", "space_group": "I4/mmm", "property": "effective masses", "method": {"name": "r²SCAN without spin–orbit coupling or phonons, as the bare bands' conductivity masses, averaged over each edge's carriers at 300 K", "program": "The DFT code and BoltzTraP2 26.3.1"}, "notes": ["A carrier's mass is the harmonic mean over directions.", "The distance to the next band is the least at one k-point, among the states within 0.1 eV of the edge.", "The moments are held in their order, which a real crystal may have lost at 300 K. Another order, even of nearly the same energy, can halve or double a heavy mass.", "Values are capped at 50 mₑ. A heavier mass is only rough, and the interpolation's noise can make it far too light.", "The remaining notes are on the crystal's structure and ground state.", "r²SCAN can choose the wrong magnetic order, or give one to a crystal that really has none."], "caution": "Some of these results are doubtful; see the notes after them.", "values": {"electron_mass_mₑ": 5.7, "electron_masses_by_direction_mₑ": {"in the ab plane": 4.5, "along c": 12}, "electron_density_of_states_mass_mₑ": 3.6, "effective_density_of_conduction_states_at_300_K_per_cm3": 1.7e+20, "distance_to_the_next_conduction_band_of_its_spin_eV": 4.52, "hole_mass_mₑ": 2.7, "hole_masses_by_direction_mₑ": {"in the ab plane": 1.8, "along c": "over 50"}, "hole_density_of_states_mass_mₑ": 3.7, "effective_density_of_valence_states_at_300_K_per_cm3": 1.8e+20, "distance_to_the_next_valence_band_of_its_spin_eV": 0.38}, "structure": {"cell": {"a": 7.29, "c": 10.016}, "sites": [["Li", "4c", 0, 0.5, 0], ["Li", "8f", 0.25, 0.25, 0.25], ["Cu", "2a", 0, 0, 0], ["Cl", "4d", 0, 0.5, 0.25], ["Cl", "4e", 0, 0, 0.2288], ["Cl", "8h", 0.2447, 0.2447, 0]], "relaxed_in": "r²SCAN", "starting_structure": "a calculated one from the Alexandria database"}, "ground_state": {"method": "r²SCAN", "program": "dft", "energy_above_hull_meV_per_atom": 15, "magnetic_order": "antiferromagnetic"}, "notes_on_the_results": {"notes": ["Holes: 1.81 mₑ in the ab plane and 23000 along c, with a harmonic mean of 2.72. Their density-of-states mass, with all bands and valleys, is 3.70 mₑ. At the edge's own wavevector, the next band of its spin lies 0.38 eV lower. Among the states within 0.1 eV of the edge, that vertical distance is no smaller.", "The gap of these bands, 0.41 eV, is well under HSE06's, 2.34, but HSE06 can overstate the gaps of such compounds, so either may be the nearer.", "The magnetic cell is twice as large as the crystal's primitive cell. That folds the bands, so the next band can be the same one, brought from another wavevector.", "The remaining notes are on the crystal's structure and ground state.", "The crystal's relaxation began in space group Fm-3m with 15 atoms in the primitive cell, and didn't keep that symmetry.", "Against the structure on which the magnetic orders were first compared, the lowest one's relaxation strains the crystal by up to 1.7% and shifts atoms by up to 0.11 Å.", "Without a U, the gap in r²SCAN of a compound with moments on an open d shell can be several times too narrow."], "on_the_method": {"known_error": "We have no test on magnets or on bands as narrow as its electrons', whose masses depend strongly on the functional, and whose real carriers often hop as small polarons."}}, "run_times": {"this_property": ["r²SCAN single point with band energies, 6 runs (30 atoms, 72 k-points, spin-polarised): from 10 s (bands at 1 k-point) to 2.4 min (bands at 320 k-points) on 16 vCPUs, summing to 5.2 min.", "BoltzTraP2, band interpolation and Boltzmann transport (30 atoms, 6 bands, 128 irreducible k-points): 3 s on 4 vCPUs (AMD EPYC).", "Together these used 83 vCPU-minutes."]}}